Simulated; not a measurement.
{"material": "amorphous B₅₇Ca₁₈Si₁₆Al₉ oxide", "nominal_atomic_percent": {"Al": 3.61, "B": 22.89, "Ca": 7.23, "O": 59.84, "Si": 6.43}, "how_its_cells_were_made": "The learned potential PET-MAD-S 1.6 cooled 6 melts of about 98 atoms (starting temperature 2700 to 3500 K) at 74 to 95 K/ps, with its pressure corrected to DFT's, to 45% of their starting temperature, and then to 300 K in a few ps. VASP, in r²SCAN+rVV10 without spin, then relaxed each glass's atoms and volume at 0 K. Springs kept the hot anions from pairing. So fast a quench leaves more disorder than a real glass has, and the composition may really crystallise or unmix.", "caution": "Some of these results are doubtful; see the notes after them.", "cells": 6, "density": {"method": "The volume that VASP's r²SCAN+rVV10 gave after the learned potential's quench.", "known_error": "It was 4% from the measured density (root mean square) in 45 oxide glasses and dense films.", "g_per_cm3": 2.39}, "thermal_conductivity": {"method": "Calculated by the harmonic theory of Allen and Feldman, in r²SCAN+rVV10 without spin, by our plane-wave PAW DFT code. That relaxed each cell's atoms again at its volume, to 0.003 eV/Å, and found its force constants by perturbation theory, at 500 eV and Γ. They were interpolated to 4×4×4 wavevectors, with the long-ranged forces of the Born charges. A mode's diffusivity sums its couplings to the others by the heat flux, and we gave that sum's delta function a Gaussian's standard deviation of 1.7 to 1.8 meV, which is four spacings of the lower half of the modes. The modes have Bose–Einstein statistics, and the structure is frozen at every temperature. Anharmonicity, the long free paths of sound waves, any electrons' heat and a film's interfaces are left out.", "known_error": "It usually reads low, and it failed its check on films. For about 55 bulk oxide glasses at room temperature, it gave a median 0.8 of the measured value, and 0.65 to 1.1 for eight in ten. About a quarter of those were measured as diffusivities, which we multiplied by our own heat capacities. For 19 oxide and nitride films the median was 0.8 too, but that range was 0.5 to 1.6, and it predicted the changes between one laboratory's films no better than assuming none. In–Zn and In–Ga–Zn oxides read 0.45 to 0.75, and no oxide of Hf or Zr could be checked. Other temperatures are nearly unchecked, and the cold values can be much lower still, as Si₃N₄'s was at 100 K.", "numerical_tests": "In tests on three to fourteen oxide cells each, other k-points, a higher cutoff or HSE06 moved the value at 300 K by under 2%. Twice the atoms moved Al₂O₃'s by 2%, and SiO₂'s by −1 ± 8%. VASP's force constants, with our own sum, agreed within 3% in two cells.", "cautions": ["Some of these results are doubtful; see the notes after them."], "at_300_k_w_per_m_k": 0.681, "its_standard_error_over_the_cells": 0.02, "by_cell_at_300_k_w_per_m_k": {"1": 0.626, "2": 0.634, "3": 0.725, "4": 0.767, "5": 0.625, "6": 0.707}, "thermal_diffusivity_at_300_k_mm2_per_s": 0.353, "by_temperature_w_per_m_k": {"100 K": 0.36, "150 K": 0.483, "200 K": 0.569, "250 K": 0.632, "300 K": 0.681, "400 K": 0.752, "500 K": 0.8, "600 K": 0.834}, "notes_on_the_results": {"cautions": ["In cell 4, some interpolated modes away from Γ are imaginary, and are left out."]}}, "minimum_thermal_conductivity": {"method": "Cahill and Pohl's formula, for comparison, with the speeds of sound from Voigt's averages of VASP's r²SCAN+rVV10 elastic constants. For those a learned potential proposed how the ions follow a strain.", "known_error": "For about 75 oxides and nitrides, the value at 300 K was a median 1.0 times the measured one, and 0.7 to 1.6 for eight in ten. Such cells' Young's moduli average about a fifth under the measured ones, so the speeds are probably a tenth low.", "longitudinal_and_transverse_speeds_km_per_s": [5.39, 2.9], "at_300_k_w_per_m_k": 1.0, "at_high_temperature_w_per_m_k": 1.2}, "thermodynamics": {"method": "Our harmonic sums over the same r²SCAN+rVV10 modes of our DFT code, at constant volume.", "known_error": "They weren't checked against measurements. They leave out anharmonicity, expansion, the glass transition and the configurational entropy.", "heat_capacity_j_per_g_k": {"100 K": 0.308, "150 K": 0.465, "200 K": 0.598, "250 K": 0.711, "300 K": 0.808, "400 K": 0.959, "500 K": 1.07, "600 K": 1.14}, "vibrational_entropy_at_300_k_j_per_k_and_mole_of_atoms": 14.2, "zero_point_energy_mev_per_atom": 111.0}, "vibrations": {"method": "Our sums over the same harmonic r²SCAN+rVV10 modes and Allen–Feldman diffusivities of our DFT code, with the cells pooled. A participation ratio is 1 where all atoms share a mode's energy equally.", "known_error": "They weren't checked against measurements. In four cells of various glasses, VASP's wavenumbers agreed within about 5 cm⁻¹ (root mean square). So small a cell describes the lowest band poorly, and overstates a localised mode's participation ratio.", "columns": ["per cent of the modes", "their mean diffusivity in mm²/s", "per cent of the conductivity at 300 K", "their mean participation ratio at Γ", "per cent of the infrared intensity at Γ, by the Born charges of every cell"], "by_wavenumber_per_cm": {"0 to 100": [6.4, 0.698, 21.7, 0.36, 0.4], "100 to 200": [12.9, 0.464, 28.4, 0.36, 1.4], "200 to 300": [12.3, 0.369, 19.9, 0.36, 2.7], "300 to 400": [9.7, 0.304, 11.5, 0.37, 3.6], "400 to 500": [7.6, 0.241, 6.3, 0.35, 3.1], "500 to 600": [7.3, 0.2, 4.2, 0.32, 3.8], "600 to 700": [8.5, 0.147, 2.9, 0.24, 5.0], "700 to 800": [6.9, 0.171, 2.2, 0.25, 5.0], "800 to 900": [4.2, 0.141, 0.9, 0.21, 5.3], "900 to 1000": [4.3, 0.138, 0.6, 0.16, 7.3], "1000 to 1100": [4.1, 0.117, 0.4, 0.15, 9.5], "1100 to 1200": [3.6, 0.121, 0.3, 0.13, 8.7], "1200 to 1300": [3.6, 0.182, 0.3, 0.12, 15.4], "1300 to 1400": [3.6, 0.189, 0.2, 0.1, 11.9], "1400 to 1500": [3.8, 0.258, 0.2, 0.11, 13.7], "1500 to 1600": [1.3, 0.201, 0.0, 0.06, 2.8], "1600 to 1700": [0.1, 0.021, 0.0, 0.02, 0.2], "2000 to 2100": [0.1, 0.011, 0.0, 0.02, 0.3]}}, "dielectric_response": {"method": "Perturbation theory in r²SCAN+rVV10 by our DFT code, on a shifted 2×2×2 mesh, with the ions' part from the harmonic modes at Γ. One soft mode can dominate that part in a cell, so these are medians over every cell.", "known_error": "These weren't themselves checked against measurements. In 356 oxide cells both constants were a median 2% above those of a method in VASP, whose static constant erred by about 25% against measured oxides. That one was 1.6 to 1.8 times too high for five of nine films with much La or Zr, and only 0.4 to 0.6 of the four highest measured constants, those of Nb₂O₅, SrTa₂O₆, LaLuO₃ and a bismuth borate.", "electronic_dielectric_constant": 2.45, "static_dielectric_constant": 6.28, "mean_born_charges_e": {"Al": 2.76, "B": 2.16, "Ca": 2.37, "O": -1.62, "Si": 3.16}}, "notes_on_the_results": {"caution": ["In these cells, as last relaxed in r²SCAN+rVV10 by our DFT code, boron has only two neighbours within 2 Å at 1 of 135 sites. The learned potential's fast quench often leaves such atoms, which a real glass needn't have. In r²SCAN+rVV10, cells with them typically have a harmonic mode at 1,800 to 2,100 cm⁻¹, which cells without them lack."]}, "run_times": ["r²SCAN+rVV10 relaxation, perturbation theory with a field and Allen–Feldman sums in our DFT code, 6 runs (97 to 100 atoms): 302 to 378 s each on 16 vCPUs (AMD EPYC)."]}